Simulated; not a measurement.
{"formula": "ZrPdAl5", "space_group": "P4/mmm", "property": "plasma frequency and Fermi velocity", "method": {"name": "r²SCAN", "program": "The DFT code and BoltzTraP2 26.3.1", "known_error": "In our tests on 28 metals, its plasma frequencies missed the measured ones by 13% in the median and were mostly too high, most of all in the magnets Fe and FeSn, at 1.7 and 2.6 times the measured."}, "notes": ["BoltzTraP2 interpolated the bands from 405 irreducible k-points. The sums over the Fermi surface are at 300 K, without spin–orbit coupling. The plasma frequency is Drude's, unscreened. All electrons are taken to have one mean free path λ, which isn't calculated. Correlations that make electrons heavier are left out."], "structure": {"cell": {"a": 4.22, "c": 6.731}, "sites": [["Zr", "1a", 0, 0, 0], ["Pd", "1b", 0, 0, 0.5], ["Al", "1c", 0.5, 0.5, 0], ["Al", "4i", 0, 0.5, 0.2923]], "relaxed_in": "r²SCAN", "starting_structure": "a calculated one from the Alexandria database"}, "values": {"plasma_frequency_eV": 4.74, "rms_fermi_velocity_1e5_m_per_s": 6.19, "resistivity_times_mean_free_path_1e-16_ohm_m2": 15.4, "lowest_plasma_frequency_eV": 3.18, "highest_plasma_frequency_eV": 5.36, "resistivity_times_mean_free_path_along_best_axis_1e-16_ohm_m2": 12.5, "resistivity_times_mean_free_path_along_worst_axis_1e-16_ohm_m2": 29.1}, "ground_state": {"method": "r²SCAN", "program": "dft", "energy_above_hull_meV_per_atom": 39, "magnetic_order": "none"}, "notes_on_the_results": {"notes": ["The plasma frequency is 5.36 eV in the ab plane and 3.18 along c, with a root mean square of 4.74. On their own k-mesh, these sums have 0.38 states per eV and atom at the Fermi level.", "The resistivity times λ is 12.5 × 10⁻¹⁶ Ω m² in the ab plane and 29.1 along c, with a harmonic mean of 15.4."]}, "run_times": {"this_property": ["r²SCAN single point with band energies, 2 runs (7 atoms, 384 k-points): 11 s (bands at 75 k-points) and 11 s (bands at 168 k-points) on 4 vCPUs (AMD EPYC).", "r²SCAN single point with band energies, 3 runs (7 atoms, 384 k-points): from 6 s (bands at 405 k-points) to 7 s (bands at 320 k-points) on 16 vCPUs (AMD EPYC), summing to 20 s.", "BoltzTraP2, band interpolation and Boltzmann transport, 3 runs (7 atoms, 5 bands): from 8 s (75 irreducible k-points) to 10 s (168 irreducible k-points) on 4 vCPUs (AMD EPYC), summing to 27 s.", "Together these used 8.6 vCPU-minutes."]}}